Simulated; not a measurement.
{"formula": "Ba6Hf5S16", "space_group": "I4/mmm", "property": "orbital make-up of the electronic states", "method": {"name": "r²SCAN+rVV10, with Löwdin's projections of the states", "program": "our DFT code", "known_error": "In our tests on 61 crystals, our DFT code and VASP agreed within 0.05 eV on a centre and 1 point on a share nine times in ten, but another choice of orbitals often changes a share by 10 to 60% of itself, and typically moves a centre by 0.1 eV, or by 0.3 for an early metal's d and 0.7 for a metal's p."}, "notes": ["Our DFT code projects the states on free atoms' orbitals, made orthogonal by Löwdin's method, and our own script averages over energy, so counts and shares are approximate.", "A shell's centre is the mean energy of the middle 80% of its filled states, over all its element's atoms, and its marks are the means around their 10% and 90% points. Its count includes its share of the bonds, so a formally empty shell has one too.", "Energies are from the valence-band top, and states are counted down to −17 eV. A shell may have gaps between its marks, so its centre is a mean and needn't be a level. Weight in a distant band can pull a mark far out, and the centre too.", "The shares of the highest filled and the lowest empty state are means over any states that are degenerate with them. Those within 0.3 eV can differ, since a flatter band nearby can outweigh that state.", "The rest of the states lies in shells that aren't named, such as most elements' outer s, or in no orbital, as between the atoms. Most metals' empty p shells aren't projected on, so their neighbours' counts and shares take in part of that weight.", "The empty d shell of Ba is projected on for the shares, and not for the counts.", "The d shell of Ba is wide enough to take in part of the neighbours' states, so its weight in the filled states can be too high.", "These states are calculated without spin–orbit coupling, which would split Ba 5p and Hf 5d."], "caution": "The crystal's structure or ground state is in some doubt; see the notes after the results.", "values": {"filled_shells": {"Ba 5p": {"electrons_per_atom": 6.0, "centre_eV": -12.7, "lower_mark_eV": -13.3, "upper_mark_eV": -11.9}, "Hf 5d": {"electrons_per_atom": 2.8, "centre_eV": null, "lower_mark_eV": null, "upper_mark_eV": -1.9}, "S 3p": {"electrons_per_atom": 5.0, "centre_eV": -2.36, "lower_mark_eV": -4.2, "upper_mark_eV": -0.7}}, "shares_within_0.3_eV_of_the_valence_band_top_percent": {"S 3p": 95, "Ba 5d": 3, "the rest": 1}, "shares_within_0.3_eV_of_the_conduction_band_bottom_percent": {"Hf 5d": 82, "Ba 5d": 9, "S 3p": 5, "the rest": 5}, "shares_of_the_highest_filled_state_percent": {"S 3p": 98, "Ba 5d": 2, "the rest": 1}, "shares_of_the_lowest_empty_state_percent": {"Hf 5d": 87, "Ba 5d": 9, "the rest": 4}}, "structure": {"cell": {"a": 4.968, "c": 55.343}, "sites": [["Ba", "4e", 0, 0, 0.2821], ["Ba", "4e", 0, 0, 0.3672], ["Ba", "4e", 0, 0, 0.4555], ["Hf", "2a", 0, 0, 0], ["Hf", "4e", 0, 0, 0.0903], ["Hf", "4e", 0, 0, 0.1813], ["S", "4c", 0, 0.5, 0], ["S", "4e", 0, 0, 0.045], ["S", "4e", 0, 0, 0.135], ["S", "4e", 0, 0, 0.2261], ["S", "8g", 0, 0.5, 0.0897], ["S", "8g", 0, 0.5, 0.1788]], "relaxed_in": "r²SCAN+rVV10", "starting_structure": "a calculated one from the Materials Project"}, "ground_state": {"method": "r²SCAN+rVV10", "program": "our DFT code", "energy_above_hull_meV_per_atom": 17, "magnetic_order": "none"}, "notes_on_the_results": {"notes": ["Part of Hf 5d lies far down, among the s bands, which pull its lower mark down to −12.1 eV, and can pull its centre too, which comes out at −4.25 eV, so neither is given as a value.", "The highest energy at which Ba 5p holds most of the states is −12.55 eV, with no empty range between that and the next filled states.", "The remaining notes are on the crystal's structure and ground state.", "At its size, the gap in r²SCAN+rVV10 is typically 20 to 40% too narrow, by our tests, and can be under half the real one."]}, "run_times": {"this_property": ["Our DFT code, r²SCAN+rVV10 single point with density of states, 2 runs (27 atoms, 6×6×6 k-mesh, 11×11×11 k-mesh for the density of states): 2.2 to 2.6 min each on 16 vCPUs (AMD EPYC).", "Of these, the runs added for the analysis of the shells (methods run: r²SCAN+rVV10) used 42 vCPU-minutes.", "Of these, the runs added for the analysis of the band edges (methods run: r²SCAN+rVV10) used 35 vCPU-minutes.", "A calculation may also rest on runs that weren't added for it."]}}